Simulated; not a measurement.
{"fragment": "Al(N(CH3)2)3Cl", "formula": "AlC6H18N3Cl", "face": "Al₃Sc(111)", "about": "Part of a network of reactions for the thermal atomic layer deposition of Al3Sc on itself. The slab was cut from the crystal at rev-vdW-DF2's lattice (a = 4.094 Å), and is 7.3 Å thick, with its lowest 50% of atoms held and Al and Sc outermost. In rev-vdW-DF2 it had the lowest surface energy of 9 endings of 5 low-index faces that aren't polar, each in its smallest cell, at chemical potentials midway between those of the film's equilibria with its two neighbouring solids. In rev-vdW-DF2's tests of this slab with Cl, CO and an adatom, a finer k-mesh than the energies' moved an energy of adsorption by up to 0.03 eV (2.3%), a wider cell (where the site was the same) by 0.04 eV (2.8%), and more held layers by 0.11 eV (7.6%), where the percentages are of those energies' mean size.", "method": "Plane-wave PAW DFT. rev-vdW-DF2 made the structures and vibrations, from starts that learned potentials proposed, and r²SCAN+rVV10, optB88-vdW and RPBE are single points on those structures. optB88-vdW is close kin to rev-vdW-DF2, so their agreement shows little, and RPBE has no dispersion, so it binds large fragments too weakly. A star marks what is adsorbed. Each fragment is alone in its cell on a clean face, where a film that grows is crowded and rough. Energies are electronic, with no zero-point energy unless they say so. The slab is Al84Sc28, with its lowest 56 atoms held, in a cell of 2.03 nm² by 27.5 Å, with a dipole correction. Its k-mesh is 2×2 shifted for structures and 2×2 shifted for energies, which are extrapolated from a Gaussian smearing of 0.2 eV. Each energy had a search for lower electronic states. rev-vdW-DF2's also tested for a magnet, and the other methods have spin only where it found one. Free molecules and solids were relaxed in rev-vdW-DF2 too, in cells and meshes of their own, and each method has one cutoff for them and the slab. Atoms count as bonded within 1.22 times the sum of their covalent radii plus 0.1 Å, and hollows of different stacking aren't told apart. Wavenumbers are with the slab held still, so by the reduced mass the stretch of a bond to one of its atoms is too low, by up to about half where that atom is much the lighter.", "search": "The learned potential PET-MAD relaxed 112 starts, which were made by docking it at random sites. It then tried 96 changes to the lowest. Another learned potential relaxed 144 more starts. DFT relaxed 4 of the proposed structures.", "known_errors": ["Against 9 binding energies of H, O and small molecules on Ru, Rh and Ir, derived from measurements, the mean absolute error was 0.33 eV (29% of the mean size) in rev-vdW-DF2, 0.49 (43%) in r²SCAN+rVV10, 0.33 (29%) in optB88-vdW and 0.29 (25%) in RPBE. In rev-vdW-DF2, all of them were too strong. RPBE's error is mostly that of NH₃ and two alkanes, which it binds too weakly or not at all. In rev-vdW-DF2, 7 differences between them of over 0.2 eV (0.61 on average) were 25% off, and 100% had the right sign. So rev-vdW-DF2 missed our pass mark (0.2 eV and 25%, with differences under 50% off and 85% right in sign). Trends between faces are barely tested. No measured case had a halogen, a precursor or a large ligand, or was on Mo or a compound.", "In all 26 whole reactions that were checked against tabulated enthalpies (of metal halides, carbonyls and RuO₄), all four methods put the way from the gaseous precursor to the film too far uphill, by a mean 1.6 to 1.9 eV a molecule (47% to 57% of the mean size). Their spread doesn't show this error, and how it's shared among the steps is unknown.", "A random 75 early fragments were searched again, about three times as hard and from another seed. In rev-vdW-DF2 that found a state over 0.1 eV lower (3% of a mean formation energy) in 6 of them, by at most 0.8 eV. The larger ones among them had had about 50 to 65 starts on PET-MAD, where later ones have 112."], "first_starts_that_became_something_else_on_PET-MAD": {"Al(N(CH3)2)3* + Cl*": 40, "Al(N(CH3)2)2Cl* + N(CH3)2*": 7}, "formation_energy_eV": {"reaction": "Al(solid) + 6 CH4(g) + 3 NH3(g) + HCl(g) → Al(N(CH3)2)3Cl* + 8 H2(g)", "rev-vdW-DF2": 1.19, "r²SCAN+rVV10": 1.77, "optB88-vdW": 0.61, "RPBE": 5.11, "range": "4.50 eV, 207% of their mean size (1.16 eV without RPBE)", "signs": "agree"}, "in_rev-vdW-DF2": {"bonded": "N to 1 Al (×3)", "bonds_to_the_slab_Å": {"N6–Al(s)": [2.11], "N15–Al(s)": [2.11], "N24–Al(s)": [2.11]}, "own_bonds_Å": {"Al1–N6": 1.93, "C2–N6": 1.49, "N6–C7": 1.49, "Al1–N15": 1.93, "C11–N15": 1.49, "N15–C16": 1.49, "Al1–N24": 1.93, "C20–N24": 1.49, "N24–C25": 1.49, "Al1–Cl29": 2.15}, "bader_charge_e": -1.16, "bader_charges_e": {"Al1": 2.41, "C2": 0.25, "N6": -1.48, "C7": 0.28, "C11": 0.28, "N15": -1.48, "C16": 0.25, "C20": 0.25, "N24": -1.48, "C25": 0.28, "Cl29": -0.81}, "work_function_eV": {"clean": 4.43, "with_it": 3.93}, "largest_move_of_a_slab_atom_Å": 0.72, "wavenumbers_cm-1": "63 64 71 101 102 134 166 169 174 185 187 206 223 224 232 241 242 245 268 269 289 367 368 393 413 413 437 450 451 482 568 580 580 871 871 875 990 992 992 1061 1061 1062 1076 1082 1082 1134 1135 1135 1187 1188 1188 1361 1362 1362 1405 1405 1407 1421 1421 1421 1427 1435 1435 1441 1441 1448 1477 1478 1480 2817 2820 2821 2915 2916 2917 2918 2919 2919 2952 2952 2953 2973 2973 2975 3058 3058 3058", "poses_and_their_eV_above_it_on_the_structures_mesh": [["N to 1 Al (×3)", 0.0], ["Al to 2 Al and 1 Sc; N to 1 Sc; N to 1 Al (×2)", 0.02], ["Al to 2 Al and 1 Sc; N to 1 Al (×2); N to 1 Sc", 0.05], ["N to 1 Al (×2); Cl to 1 Sc", 0.13]], "structure_Å": "Al1 0.00 0.00 3.15; C2 -1.55 2.26 2.75; H3 -2.49 2.76 2.45; H4 -1.34 2.52 3.81; H5 -0.72 2.68 2.14; N6 -1.65 0.79 2.55; C7 -2.86 0.38 3.32; H8 -3.08 -0.69 3.20; H9 -2.74 0.60 4.39; H10 -3.74 0.94 2.94; C11 1.10 -2.67 3.32; H12 1.05 -3.71 2.94; H13 0.85 -2.67 4.39; H14 2.13 -2.32 3.20; N15 0.14 -1.83 2.55; C16 -1.19 -2.47 2.75; H17 -1.14 -3.53 2.45; H18 -1.51 -2.42 3.80; H19 -1.96 -1.96 2.14; C20 2.73 0.21 2.75; H21 2.85 -0.10 3.81; H22 3.63 0.78 2.46; H23 2.68 -0.72 2.15; N24 1.51 1.04 2.55; C25 1.76 2.29 3.33; H26 2.68 2.77 2.95; H27 0.94 3.01 3.20; H28 1.89 2.07 4.40; Cl29 0.00 0.00 5.30; Al(s) -1.83 0.38 0.49; Al(s) 0.59 -1.77 0.49; Al(s) 1.24 1.40 0.49"}, "run_times": ["a search for a fragment's poses with the learned potential PET-MAD (141 atoms): 1,376 s on 16 vCPUs (Intel Xeon).", "relaxations with a learned potential, and not DFT (141 atoms): 32 s on one shared H100.", "rev-vdW-DF2 relaxation of a slab, 5 runs (112 to 141 atoms): 53 to 368 s each on 16 vCPUs (AMD EPYC).", "rev-vdW-DF2 single point on a slab, with a search for lower electronic states, 4 runs (112 to 141 atoms): 47 to 405 s each on 16 vCPUs (AMD EPYC, Intel Xeon).", "r²SCAN+rVV10 single point on a slab, with a search for lower electronic states, 2 runs (112 to 141 atoms): 144 to 153 s each on 16 vCPUs (AMD EPYC).", "optB88-vdW single point on a slab, with a search for lower electronic states, 2 runs (112 to 141 atoms): 37 to 50 s each on 16 vCPUs (AMD EPYC).", "RPBE single point on a slab, with a search for lower electronic states, 2 runs (112 to 141 atoms): 33 to 37 s each on 16 vCPUs (AMD EPYC).", "rev-vdW-DF2 force constants of an adsorbate by finite differences in the DFT code, 5 runs (141 atoms): 687 to 1,017 s each on 16 vCPUs (AMD EPYC)."]}